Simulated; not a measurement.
{"formula": "BaCo(SeO4)2", "space_group": "R-3", "property": "refractive index and optical absorption", "method": {"name": "r²SCAN+U by independent particles, moved to HSE06's gap, without excitons, local fields, phonons or spin–orbit coupling", "program": "dft", "known_error": "We have no test on magnets, and in our tests on 54 other crystals with direct gaps over 1.2 eV, it missed the refractive index measured below the gap by 3% on average."}, "notes": ["In a magnet one shift for all transitions is crude, and those within an ion's own shell, which colour many such crystals, are missing.", "The onsets share the error of HSE06's gap. In our tests on 44 magnetic insulators of 3d metals, HSE06 missed the measured gap, mostly an edge of absorption, by 0.7 eV on average, and was usually too wide.", "The remaining notes are on the crystal's structure and ground state.", "In our tests on oxides, the gap in r²SCAN with a U missed measured ones by 0.5 eV on average, and was about as often too wide as too narrow.", "r²SCAN+U can choose the wrong magnetic order, or give one to a crystal that really has none."], "caution": "Some of these results are doubtful; see the notes after them.", "structure": {"cell": {"a": 5.044, "c": 22.471}, "sites": [["Ba", "3a", 0, 0, 0], ["Co", "3b", 0, 0, 0.5], ["Se", "6c", 0, 0, 0.2415], ["O", "6c", 0, 0, 0.315], ["O", "18f", 0.0143, 0.3562, 0.8881]], "relaxed_in": "r²SCAN+U (U = 2.3 eV on Co)", "starting_structure": "a calculated one from the Alexandria database"}, "values": {"refractive_index_at_long_wavelengths": 1.82, "electronic_permittivity": 3.32, "refractive_index_at_589_nm": 1.85, "refractive_index_at_589_nm_by_polarisation": {"across c": 1.87, "along c": 1.81}, "birefringence_at_long_wavelengths": 0.056, "birefringence_at_589_nm": 0.06, "abbe_number": 42, "onset_of_direct_absorption_at_1_per_μm_eV": 4.84, "onset_above_band_gap_eV": 0.6, "onset_of_direct_absorption_at_10_per_μm_eV": 5.88, "direct_absorption_at_589_nm_per_μm": 0, "efficiency_of_an_ideal_solar_cell_0.5_μm_thick_by_direct_absorption_percent": 0.0}, "ground_state": {"method": "r²SCAN+U", "program": "dft", "energy_above_hull_meV_per_atom": 23, "magnetic_order": "ferromagnetic", "kind_of_order_is_decided_in_this_method": false}, "notes_on_the_results": {"notes": ["Every transition is moved up by 0.87 eV, which makes the least direct gap 4.54 eV, as in HSE06. The band gap in HSE06 is 4.24 eV, and without a phonon or the flip of a spin nothing is absorbed between the two.", "The transition across r²SCAN+U's least direct gap, at Γ, is forbidden or nearly so: its Kane energy 2|p|²/m is under 0.01 eV. The first transition at that point whose mean Kane energy is 1 eV or more lies 1.17 eV higher.", "Direct absorption that is under 1 per μm, but can still matter in a thick piece, begins at the least direct gap of 4.54 eV.", "Some polarisation reaches 1 per μm at 4.82 eV, but from 4.92 to 5.12 eV none does, and only at 5.26 eV do they all. By axis, it is first reached at 4.82 eV across c and 5.26 eV along c. In between, the strongest absorption falls back to 0.29 per μm, at 5.02 eV.", "Up to 12 eV, the mean ε₂, smoothed by 0.1 eV, has peaks of 3.4 at 8.5 eV, 3.2 at 9.2 eV and 3.9 at 11.6 eV.", "A weaker band lies below the main absorption, and the onset at 1 per μm may be either's.", "The remaining notes are on the crystal's structure and ground state.", "The magnetic order is undecided, since the lowest states are too close to rank with confidence."]}, "run_times": {"this_property": ["HSE06 single point (12 atoms, 32 k-points, spin-polarised): 15 s on 16 vCPUs (AMD EPYC).", "r²SCAN+U single point with independent-particle optics (12 atoms, 256 k-points, 102 bands, k·p interpolation between the k-points, spin-polarised): 32 s on 16 vCPUs (AMD EPYC).", "r²SCAN+U single point with independent-particle optics (12 atoms, 256 k-points, 1 k-point for the optics, 32 empty bands, spin-polarised): 20 s on 16 vCPUs (AMD EPYC).", "Together these used 18 vCPU-minutes."]}}